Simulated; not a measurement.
{"formula": "C14H7ClN4O5", "space_group": "P-1", "property": "orbital make-up of the electronic states", "method": {"name": "r²SCAN+rVV10, with Löwdin's projections of the states", "program": "our DFT code", "known_error": "In our tests on 61 crystals, our DFT code and VASP agreed within 0.05 eV on a centre and 1 point on a share nine times in ten, but another choice of orbitals often changes a share by 10 to 60% of itself, and typically moves a centre by 0.1 eV, or by 0.3 for an early metal's d and 0.7 for a metal's p."}, "notes": ["Our DFT code projects the states on free atoms' orbitals, made orthogonal by Löwdin's method, and our own script averages over energy, so counts and shares are approximate.", "A shell's centre is the mean energy of the middle 80% of its filled states, over all its element's atoms, and its marks are the means around their 10% and 90% points. Its count includes its share of the bonds, so a formally empty shell has one too.", "What a shell has below the lowest energy that is counted, as in the 2s bands of N, O and F, is left out, so its count can be short.", "Energies are from the valence-band top, and states are counted down to −12 eV. A shell may have gaps between its marks, so its centre is a mean and needn't be a level. Weight in a distant band can pull a mark far out, and the centre too.", "The shares of the highest filled and the lowest empty state are means over any states that are degenerate with them. Those within 0.3 eV can differ, since a flatter band nearby can outweigh that state.", "The rest of the states lies in shells that aren't named, such as most elements' outer s, or in no orbital, as between the atoms.", "The remaining notes are on the crystal's structure and ground state.", "In a crystal of molecules, the gap in r²SCAN+rVV10 was typically 35 to 45% narrower than by G₀W₀ in our tests."], "structure": {"cell": {"a": 7.175, "b": 7.712, "c": 12.772, "alpha": 87.77, "beta": 89.21, "gamma": 66.65}, "sites": [["C", "2i", 0.0649, 0.2608, 0.4692], ["C", "2i", 0.0954, 0.2187, 0.3614], ["C", "2i", 0.101, 0.3527, 0.2871], ["C", "2i", 0.1177, 0.0391, 0.3298], ["C", "2i", 0.1371, 0.3045, 0.1829], ["C", "2i", 0.1537, 0.9924, 0.2265], ["C", "2i", 0.1708, 0.121, 0.15], ["C", "2i", 0.3091, 0.8874, 0.0132], ["C", "2i", 0.3331, 0.0148, 0.8282], ["C", "2i", 0.3334, 0.8703, 0.8976], ["C", "2i", 0.364, 0.9848, 0.7217], ["C", "2i", 0.3666, 0.6936, 0.8593], ["C", "2i", 0.3982, 0.809, 0.6831], ["C", "2i", 0.4002, 0.6646, 0.7535], ["H", "2i", 0.0781, 0.4936, 0.3094], ["H", "2i", 0.1056, 0.9358, 0.3862], ["H", "2i", 0.1688, 0.8545, 0.2035], ["H", "2i", 0.1854, 0.1785, -0.0058], ["H", "2i", 0.3131, 0.1529, 0.8546], ["H", "2i", 0.3598, 0.099, 0.6687], ["H", "2i", 0.371, 0.5784, 0.912], ["O", "2i", 0.0638, 0.617, 0.14], ["O", "2i", 0.2046, 0.4136, 0.0212], ["O", "2i", 0.3274, 0.4009, 0.7488], ["O", "2i", 0.374, 0.7486, 0.0723], ["O", "2i", 0.4109, 0.5985, 0.3383], ["N", "2i", 0.0414, 0.2883, 0.5577], ["N", "2i", 0.1356, 0.4546, 0.1103], ["N", "2i", 0.2103, 0.07, 0.0469], ["N", "2i", 0.4418, 0.4747, 0.7181], ["Cl", "2i", 0.4243, 0.7767, 0.5505]], "relaxed_in": "r²SCAN+rVV10", "starting_structure": "a measured one from the Crystallography Open Database"}, "values": {"filled_shells": {"C 2p": {"electrons_per_atom": 2.6, "centre_eV": -4.78, "lower_mark_eV": -9.5, "upper_mark_eV": -1.0}, "H 1s": {"electrons_per_atom": 0.6, "centre_eV": -5.8, "lower_mark_eV": -9.8, "upper_mark_eV": -3.4}, "O 2p": {"electrons_per_atom": 4.4, "centre_eV": -3.33, "lower_mark_eV": -8.1, "upper_mark_eV": -0.8}, "N 2p": {"electrons_per_atom": 2.7, "centre_eV": -5.42, "lower_mark_eV": -9.1, "upper_mark_eV": -1.4}, "Cl 3p": {"electrons_per_atom": 5.0, "centre_eV": -2.89, "lower_mark_eV": -6.4, "upper_mark_eV": -0.9}}, "shares_within_0.3_eV_of_the_valence_band_top_percent": {"C 2p": 56, "N 2p": 29, "O 2p": 12, "Cl 3p": 2, "the rest": 1}, "shares_within_0.3_eV_of_the_conduction_band_bottom_percent": {"O 2p": 41, "C 2p": 30, "N 2p": 26, "the rest": 2}, "shares_of_the_highest_filled_state_percent": {"C 2p": 61, "N 2p": 31, "O 2p": 6, "Cl 3p": 1, "the rest": 1}, "shares_of_the_lowest_empty_state_percent": {"O 2p": 39, "C 2p": 33, "N 2p": 25, "the rest": 3}}, "ground_state": {"method": "r²SCAN+rVV10", "program": "our DFT code", "energy_above_hull_meV_per_atom": 471, "magnetic_order": "none"}, "notes_on_the_results": {"notes": ["The remaining notes are on the crystal's structure and ground state.", "Its volume ends 7% smaller than in the measured structure from which it began. The calculation leaves out thermal and zero-point expansion."]}, "run_times": {"this_property": ["Our DFT code, r²SCAN+rVV10 single point with density of states (62 atoms, 48 k-points, 360-point k-mesh for the density of states): 4.2 min on 16 vCPUs (Intel Xeon)."]}}